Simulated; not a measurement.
{"formula": "Th2Ru2Tl", "space_group": "Cmmm", "property": "plasma frequency and Fermi velocity", "method": {"name": "r²SCAN", "program": "The DFT code and BoltzTraP2 26.3.1", "known_error": "In our tests on 28 metals, its plasma frequencies missed the measured ones by 13% in the median and were mostly too high, most of all in the magnets Fe and FeSn, at 1.7 and 2.6 times the measured."}, "notes": ["BoltzTraP2 interpolated the bands from 735 irreducible k-points. The sums over the Fermi surface are at 300 K, without spin–orbit coupling. The plasma frequency is Drude's, unscreened. All electrons are taken to have one mean free path λ, which isn't calculated. Correlations that make electrons heavier are left out."], "structure": {"cell": {"a": 3.964, "b": 15.739, "c": 3.837}, "sites": [["Th", "4i", 0, 0.1497, 0], ["Ru", "4j", 0, 0.3237, 0.5], ["Tl", "2c", 0.5, 0, 0.5]], "relaxed_in": "r²SCAN", "starting_structure": "a calculated one from the Alexandria database"}, "values": {"plasma_frequency_eV": 4.41, "rms_fermi_velocity_1e5_m_per_s": 5.12, "resistivity_times_mean_free_path_1e-16_ohm_m2": 13.6, "lowest_plasma_frequency_eV": 2.84, "highest_plasma_frequency_eV": 5.41, "resistivity_times_mean_free_path_along_best_axis_1e-16_ohm_m2": 9.53, "resistivity_times_mean_free_path_along_worst_axis_1e-16_ohm_m2": 27.3}, "ground_state": {"method": "r²SCAN", "program": "dft", "energy_above_hull_meV_per_atom": 0, "magnetic_order": "none"}, "notes_on_the_results": {"notes": ["The plasma frequency is 5.41 eV along c, 4.59 along a and 2.84 along b, with a root mean square of 4.41. On their own k-mesh, these sums have 0.68 states per eV and atom at the Fermi level.", "The resistivity times λ is 9.53 × 10⁻¹⁶ Ω m² along c, 12.5 along a and 27.3 along b, with a harmonic mean of 13.6."]}, "run_times": {"this_property": ["r²SCAN single point with band energies, 4 runs (5 atoms, 384 k-points): from 20 s (bands at 116 k-points) to 28 s (bands at 320 k-points) on 4 vCPUs (Intel Xeon), summing to 1.7 min.", "r²SCAN single point with band energies (5 atoms, 384 k-points, bands at 735 k-points): 11 s on 16 vCPUs (Intel Xeon).", "BoltzTraP2, band interpolation and Boltzmann transport, 3 runs (5 atoms): from 4 s (4 bands, 116 irreducible k-points) to 6 s (5 bands, 735 irreducible k-points) on 4 vCPUs (AMD EPYC), summing to 14 s.", "Together these used 11 vCPU-minutes."]}}